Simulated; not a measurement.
{"formula": "MnSi", "space_group": "P2_13", "property": "a calculation that gave no result", "of": "the paramagnet's gap, local moment and mass enhancement, from its frontier d bands alone", "method": {"name": "DMFT on the frontier bands, starting from the crystal as relaxed in r²SCAN", "program": "Quantum ESPRESSO 7.5", "settings": {"bands": "r2scan", "kelvin": 600}, "in_general": "Dynamical mean-field theory, by quantum Monte Carlo without magnetic order, on only the r²SCAN d bands at the Fermi level, which must stand apart. U and J come from the constrained RPA, raised by 15% (PBEsol's by 30%) where only some d orbitals count. Only density–density terms are kept. Correlations between atoms, spin–orbit coupling and other bands, which may narrow a gap, are left out. Quantum ESPRESSO gives the bands, our DFT code U and J, w2dynamics the impurity's solution, and TRIQS the lattice sums. Our own scripts choose the bands, run the loop, fit the self-energy, and derive gaps, masses and γ."}, "notes": ["Its times may leave out other runs that it had begun."], "structure": {"cell": {"a": 4.556}, "sites": [["Mn", "4a", 0.1109, 0.1109, 0.1109], ["Si", "4a", 0.4047, 0.4047, 0.4047]], "relaxed_in": "r²SCAN", "starting_structure": "a measured one from the Crystallography Open Database"}, "notes_on_the_results": {"notes": ["In r²SCAN without spin, other bands cross Mn's d bands or pass the Fermi level beside them, so neither some of its d orbitals nor all five can be treated alone. Its states at the Fermi level are mostly of three d orbitals. Bands from beneath, largely Mn's other d states, cross or mix with their bands in 84% of the zone, about 1.7 eV below the Fermi level. Bands from above, largely Mn's other d states, cross or mix with their bands in 5% of the zone, about 1.7 eV below the Fermi level. Bands from beneath, with little of Mn's d character, cross or mix with all five orbitals' bands in 43% of the zone. Bands from above, with little of Mn's d character, cross or mix with all five orbitals' bands in 62% of the zone."]}, "run_times": {"this_calculation": ["Quantum ESPRESSO, r²SCAN ground state and orbital-projected bands (8 atoms): 1.7 min on 16 vCPUs (AMD EPYC)."]}}